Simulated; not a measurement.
{"property": "migration barrier of a dopant or an impurity", "host": "Sc2O3", "host_structure": "bixbyite", "guest": "Au", "defect": "interstitial Au", "charge": 1, "unpaired_electrons": 0, "choice_of_charge": "A rough first look in r²SCAN tried the charges +3, +1 and −1. This one was taken as the lowest of those over part of the gap. It needn't be the stable one at a given Fermi level.", "definition": "The highest point of the lowest path that was found on which the guest can travel without end in at least one direction, counted from the defect's lowest form (a form is a relaxed local minimum), at a fixed charge and spin. As for diffusion in equilibrium, the path needn't pass through that form, though a guest that starts there has to get out of it first. The guest may take a host atom's site while that atom stays beside it (within 3.3 Å for the lowest form, unless the path has a lower one, and about 4.7 Å on the way, or 0.3 Å more in the larger cell). It leaves out the energy to form the defect, and any trapping at others.", "method": "Plane-wave PAW DFT in our DFT code, on the host's r²SCAN lattice, with the supercell fixed and all atoms free. Forms were relaxed from many starts and joined by climbing-image elastic bands, in r²SCAN at 420 eV, in 80 sites with one mean-value k-point. The search then went on from its low forms and hops in 320 sites with the Γ point. In all it took 122 relaxations and 69 bands in r²SCAN. r²SCAN's barrier is from single points on the deciding structures, at 520 eV with one mean-value k-point. HSE06's adds to each of those the change from r²SCAN to HSE06 in the 80-site cell, where both relaxed the forms and the bands. HSE06 had no search of its own. The barrier has no spin polarisation. Single points at 420 eV, with the searches' k-points, then tested the lowest form and the highest saddle against r²SCAN's triplet and, if that lay under 2.5 eV above, against a start with opposite spins. Warnings about magnetism can come from those. A charged cell has a uniform background, and no correction, which would nearly cancel in a barrier. There is no zero-point, thermal, spin–orbit or added dispersion term.", "known_errors": "Against measured barriers of interstitials, r²SCAN missed 13 in covalent semiconductors, mostly silicon, by 0.11 eV on average (at worst 0.75 too low); 5 of H, Li and He in TiO₂, SnO₂ and In₂O₃ by 0.42 eV on average (at worst 1.15 too low); and 10 loosely measured ones, most in nitrides, by 0.43 eV on average (at worst 1.15 too low). HSE06 did about as well. None was of a halogen or in HfO₂, ZrO₂ or Al₂O₃, and a measured barrier can include trapping or be along a harder direction. The search can miss a lower form or path. A second one, with other random starts and twice the effort, moved 3 of 97 barriers by over 0.1 eV. VASP, on the same structures, came within 0.02 eV of 18 r²SCAN barriers of closed-shell defects in hosts with a gap, on average, and 0.11 at worst.", "migration_barrier_eV": {"r2SCAN": 1.27, "HSE06": 1.16}, "r2SCAN_barrier_is_for_travel": "in all three dimensions", "directions": {"about": "These are r²SCAN's as relaxed, and those by extent count from form A. Directions and planes are in the conventional cell, and stand for their equivalents, which together may span more dimensions than one path does. All but the lowest had a lighter search, and so are upper bounds.", "r2SCAN_barriers_by_extent_of_travel_eV": {"in all three dimensions": 1.27}}, "path": {"about": "Structures and energies here are r²SCAN's as relaxed, before the final single points, and energies count from form A. A letter stands for all of a form's copies by symmetry, and a hop may be taken either way. Up to five of the lowest forms are listed, with those on the path. Other atoms than those named may lie well off their sites.", "forms": {"A": {"r2SCAN_energy_eV": 0.0, "is": "Au between the sites, with a displaced Sc atom 2.7 Å from it. Nearest to the guest are 2 O at 2.02 to 2.03 Å."}, "B": {"r2SCAN_energy_eV": 0.08, "is": "Au between the sites, with a displaced Sc atom 2.7 Å from it. Nearest to the guest are 3 O at 2.18 to 2.20 Å and 1 Sc at 2.70 Å."}, "C": {"r2SCAN_energy_eV": 0.11, "is": "Au between the sites. Nearest to the guest are 2 O at 2.01 to 2.03 Å, 1 O at 2.39 Å and 1 Sc at 2.47 Å."}, "D": {"r2SCAN_energy_eV": 0.42, "is": "Au between the sites. Nearest to the guest are 3 O at 2.16 Å and 3 Sc at 2.52 Å."}, "E": {"r2SCAN_energy_eV": 0.46, "is": "Au between the sites. Nearest to the guest are 2 O at 1.99 to 2.03 Å, 1 O at 2.26 Å and 1 Sc at 2.44 Å."}, "F": {"r2SCAN_energy_eV": 0.75, "is": "Au between the sites. Nearest to the guest are 2 O at 1.90 Å."}}, "hops": [{"hop": 1, "between": ["C", "A"], "largest_moves": "Sc by 0.7 Å", "r2SCAN_energies_along_it_eV": [0.11, 0.12, 0.1, 0.04, 0.0]}, {"hop": 2, "between": ["C", "F"], "largest_moves": "Au by 1.3 Å", "r2SCAN_energies_along_it_eV": [0.11, 0.55, 1.27, 0.94, 0.75], "is_the_highest": true}, {"hop": 3, "between": ["A", "A"], "largest_moves": "Au by 1.0 Å", "r2SCAN_energies_along_it_eV": [0.0, 0.08, 0.08, 0.05, 0.0]}], "a_sequence_of_hops_that_repeats": [1, 2, 2, 1, 3], "at_the_highest_saddle": "Nearest to the guest are 2 O at 1.97 to 2.01 Å and 1 O at 2.25 Å."}, "r2SCAN_as_relaxed_by_sites_in_the_supercell_eV": {"80": 1.31, "320": 1.27, "80, for the larger cell's form and saddle": 1.31}, "structures": {"about": "The cells are the host's r²SCAN ones. The atoms are those within 4.5 Å of the guest, in Å from it, as r²SCAN relaxed them. The saddle needn't lie beside the lowest form.", "space_group": "Ia-3 (206)", "conventional_cell_ang": [[9.835, 0.0, 0.0], [0.0, 9.835, 0.0], [0.0, 0.0, 9.835]], "supercell_ang": [[-9.835, 9.835, 9.835], [9.835, -9.835, 9.835], [9.835, 9.835, -9.835]], "lowest_form": ["Au 0.00 0.00 0.00", "O -0.45 1.65 -1.07", "O -0.24 -1.27 1.56", "O 2.21 -0.88 -1.13", "O -2.46 -0.47 -0.96", "O 0.16 1.88 1.93", "Sc 1.99 1.33 1.26", "Sc -1.79 -2.09 0.39", "Sc -1.36 0.44 2.52", "Sc -1.41 0.48 -2.53", "O -0.21 -3.07 -0.56", "O 2.58 -0.49 1.79", "O 2.46 1.96 -0.57", "Sc -1.03 3.00 0.43", "O 0.15 -0.81 -3.16", "Sc 1.11 -2.32 -2.07", "O -2.51 1.87 1.34", "O -2.89 -0.82 1.76", "Sc 1.11 2.61 -2.11", "Sc 1.18 -1.70 2.93", "Sc 3.20 -1.97 0.36", "Sc -3.81 0.48 0.38", "Sc 3.57 0.48 -1.74", "O -0.25 -0.45 4.05", "O -0.18 1.87 -3.66", "O 2.08 -3.16 1.79", "O 0.19 4.14 -0.98", "O 2.49 1.44 -3.24", "O 2.48 -3.53 -0.89", "O -2.91 -3.18 -1.01"], "highest_saddle": ["Au 0.00 0.00 0.00", "O -1.69 0.37 -0.94", "O 0.68 0.64 1.78", "O 1.16 -1.83 -0.61", "Sc -0.37 2.42 0.63", "Sc -0.67 -0.90 -2.35", "Sc 2.30 -0.84 0.97", "Sc -0.36 -2.90 0.50", "O -1.78 -1.70 1.66", "O -1.67 -2.24 -1.05", "O 0.79 0.59 -2.92", "Sc -2.96 -0.83 0.14", "O 0.94 -2.12 2.05", "O 0.89 2.83 -1.00", "Sc -0.37 -0.77 3.03", "O 3.15 0.18 -0.62", "Sc 2.36 1.68 -1.93", "O -1.80 3.23 -0.65", "Sc -2.59 1.78 -2.05", "O 1.02 3.35 1.73", "O -1.70 2.85 2.09", "O -1.89 0.26 -3.45", "Sc 1.78 1.75 3.06", "O 3.31 0.63 2.08", "O 0.55 -2.10 -3.42", "Sc 1.73 -3.25 -1.98", "O -3.93 0.19 1.65", "O -1.67 0.64 3.89", "O -4.13 0.67 -1.05", "O 1.01 0.21 4.30", "O 0.54 -4.42 -0.58"]}, "warnings_in_any_run_including_those_set_aside": {"cutoff_below_recommended": "The cutoff of 420 eV is below the recommended 500 eV.", "changed_orbitals": "An atom's p, d or f electrons moved to other orbitals or atoms between two SCF runs.", "barrier_in_doubt": "The path is highest at an end point, so it has no barrier, to the accuracy of force_tolerance.", "neb_end_point": "The last end point is at least 0.343 eV higher than another geometry on the same side of the energy maximum, so the barrier from this end point is underestimated.", "neb_electronic_states": "The barrier may be based on energies from two different electronic states."}, "run_times": ["a first look at one charge, with several r²SCAN relaxations side by side, in our DFT code (81 atoms): 328 s on 16 vCPUs (AMD EPYC).", "a stretch of the search, which is many r²SCAN relaxations and elastic bands, in our DFT code, 2 runs (81 to 321 atoms): 2,785 to 5,784 s each on 16 vCPUs (AMD EPYC).", "r²SCAN single point, in our DFT code, 2 runs (81 atoms): 21 s each on 16 vCPUs (AMD EPYC).", "r²SCAN single point, at the higher cutoff and on the finer mesh, in our DFT code, 4 runs (321 atoms): 151 to 178 s each on 16 vCPUs (AMD EPYC).", "relaxations in r²SCAN and then in HSE06, in our DFT code, 3 runs (81 atoms): 78 to 82 s each on 16 vCPUs (AMD EPYC).", "elastic bands in r²SCAN and then in HSE06, with their ends' relaxations, in our DFT code (81 atoms): 645 s on 16 vCPUs (Intel Xeon).", "HSE06 single point, in our DFT code (81 atoms): 51 s on 16 vCPUs (AMD EPYC).", "r²SCAN single points that test a closed shell against spin-polarised states, in our DFT code, 3 runs (81 to 321 atoms): 54 to 393 s each on 16 vCPUs (AMD EPYC)."]}